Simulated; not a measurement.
{"formula": "Ni3Al4", "space_group": "Ia-3d", "property": "Bader charges", "method": {"name": "r²SCAN, with Bader's analysis of the density", "program": "our DFT code", "known_error": "In our tests on over 100 crystals, our DFT code's and VASP's mean charges of an element differed by 0.01 e in the median, and by about 0.3 e at most, in perchlorates, where our DFT code's match a calculation with all the electrons."}, "notes": ["A Bader charge is not an oxidation state: in a salt it's usually smaller, and in an alloy it also counts how the atoms share the space.", "Our own script averages the atoms' charges, and gives any maximum of the density on a bond between two like atoms of a non-metal or metalloid to those atoms.", "Electrons between the atoms, as in an electride, count as an atom's unless the density has a maximum there."], "structure": {"cell": {"a": 11.317}, "sites": [["Ni", "48g", 0.125, 0.3688, 0.8812], ["Al", "16a", 0, 0, 0], ["Al", "48f", 0.0083, 0, 0.25]], "relaxed_in": "r²SCAN", "starting_structure": "a calculated one from the Materials Project"}, "values": {"mean_charges_e": {"Ni": -2.39, "Al": 1.79}, "mean_basin_volumes_Å3": {"Ni": 21.0, "Al": 6.9}}, "ground_state": {"method": "r²SCAN", "program": "our DFT code", "energy_above_hull_meV_per_atom": 0, "magnetic_order": "none"}, "run_times": {"this_property": ["Our DFT code, r²SCAN single point with Bader charges (56 atoms, 5×5×5 k-mesh): 49 s on 16 vCPUs (AMD EPYC)."]}}